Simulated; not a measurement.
{"formula": "YMg16Al12", "space_group": "I-43m", "property": "orbital make-up of the electronic states", "method": {"name": "r²SCAN, with Löwdin's projections of the states", "program": "our DFT code", "known_error": "In our tests on 61 crystals, our DFT code and VASP agreed within 0.05 eV on a centre and 1 point on a share nine times in ten, but another choice of orbitals often changes a share by 10 to 60% of itself, and typically moves a centre by 0.1 eV, or by 0.3 for an early metal's d and 0.7 for a metal's p."}, "notes": ["Our DFT code projects the states on free atoms' orbitals, made orthogonal by Löwdin's method, and our own script averages over energy, so counts and shares are approximate.", "A shell's centre is the mean energy of the middle 80% of its filled states, over all its element's atoms, and its marks are the means around their 10% and 90% points. Its count includes its share of the bonds, so a formally empty shell has one too.", "Energies are from the Fermi level, and states are counted down to −17 eV. A shell may have gaps between its marks, so its centre is a mean and needn't be a level. Weight in a distant band can pull a mark far out, and the centre too.", "Densities of states are of both spins, and are converged to about 5%, except beside narrow peaks and in dips. Those at the Fermi level are averaged over about 0.1 eV, so beside a steep edge they take in its tail.", "The d shell of Y is wide enough to take in part of the neighbours' states, so its weight in the filled states and at the Fermi level can be too high."], "caution": "Some of these results are doubtful; see the notes after them.", "structure": {"cell": {"a": 10.476}, "sites": [["Y", "2a", 0, 0, 0], ["Mg", "8c", 0.1792, 0.1792, 0.1792], ["Mg", "24g", 0.142, 0.142, 0.4614], ["Al", "24g", 0.0906, 0.0906, 0.7225]], "relaxed_in": "r²SCAN", "starting_structure": "a calculated one from the Materials Project"}, "values": {"filled_shells": {"Y 4d": {"electrons_per_atom": 2.5, "centre_eV": -2.48, "lower_mark_eV": -6.3, "upper_mark_eV": -0.4}, "Al 3p": {"electrons_per_atom": 3.0, "centre_eV": -3.22, "lower_mark_eV": -6.5, "upper_mark_eV": -0.9}}, "states_at_the_fermi_level_per_eV_per_atom": 0.39, "mean_states_per_eV_per_atom_in_ranges_from_the_fermi_level": {"−1.5 to 0 eV": 0.33, "−0.3 to 0 eV": 0.35, "0 to 0.3 eV": 0.44, "0 to 1.5 eV": 0.46}, "shares_at_the_fermi_level_percent": {"Al 3p": 35, "Y 4d": 6, "the rest": 60}, "states_at_the_fermi_level_per_eV_per_atom_of_its_element": {"Y 4d": 0.67, "Al 3p": 0.33}}, "ground_state": {"method": "r²SCAN", "program": "our DFT code", "energy_above_hull_meV_per_atom": 5, "magnetic_order": "none"}, "notes_on_the_results": {"notes": ["Within 1.5 eV of the Fermi level the density of states, per eV and atom and averaged over about 0.1 eV, is highest (0.54) at +1.35 eV. Within 1.5 eV of the Fermi level it is lowest (0.19) at −0.70 eV.", "The rest of the states lies in shells that aren't named, such as most elements' outer s, or in no orbital, as between the atoms. At the Fermi level it is so large that the named shells are a poor description. Most metals' empty p shells aren't projected on, so their neighbours' counts and shares take in part of that weight.", "The remaining notes are on the crystal's structure and ground state.", "Learned potentials relaxed some other structures of this formula and put them higher, and DFT didn't calculate them, so one may still be lower."]}, "run_times": {"this_property": ["Our DFT code, r²SCAN single point with density of states (29 atoms, 5×5×5 k-mesh, 9×9×9 k-mesh for the density of states): 53 s on 16 vCPUs (AMD EPYC)."]}}